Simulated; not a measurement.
{"formula": "Gd2Ge2O7", "space_group": "Fd-3m", "property": "band gap and magnetic moments under pressure", "method": {"name": "r²SCAN, from cells of slightly less and more volume with the shape and atoms relaxed, at 0 K", "program": "dft", "known_error": "In our tests of r²SCAN on nine mostly stiff crystals without moments, the gap's dE/d ln V was on average 1.0 eV from the measured one and its dE/dP 7 meV per GPa, though a soft crystal's error per GPa can be many times that, and those tests say nothing of a magnet's slopes."}, "notes": ["The remaining notes are on the crystal's structure and ground state.", "The gap in r²SCAN is typically 20 to 30% too narrow, by our tests.", "r²SCAN can choose the wrong magnetic order, or give one to a crystal that really has none."], "caution": "The crystal's structure or ground state is in some doubt; see the notes after the results.", "structure": {"origin_choice": 2, "cell": {"a": 10.005}, "sites": [["Gd", "16c", 0, 0, 0], ["Ge", "16d", 0.5, 0.5, 0.5], ["O", "8a", 0.125, 0.125, 0.125], ["O", "48f", 0.4252, 0.125, 0.125]], "relaxed_in": "r²SCAN", "starting_structure": "a guess, made by putting other elements into another crystal's structure, and relaxing or resizing it with learned potentials"}, "values": {"gap_slope_with_pressure_meV_per_GPa": 56.0, "gap_slope_with_log_volume_eV": -11.8, "least_direct_gap_slope_with_log_volume_eV": -12.7, "log_moment_slope_with_log_volume": 0.03, "hydrostatic_bulk_modulus_GPa": 211}, "ground_state": {"method": "r²SCAN", "program": "dft", "energy_above_hull_meV_per_atom": 10, "band_gap_eV": 3.54, "magnetic_order": "antiferromagnetic"}, "notes_on_the_results": {"notes": ["With 2% less and more volume (steps of 0.02 in ln V), and the shape and atoms relaxed, in the same magnetic order, the pressure changes by +4.40 and −4.02 GPa, which is a bulk modulus of 211 GPa.", "The r²SCAN gap changes by +238 meV when squeezed and by −234 meV when stretched, so dE/d ln V is −11.80 eV and dE/dP is 56.0 meV per GPa.", "The least direct gap changes by +258 meV when squeezed and by −251 meV when stretched, so its dE/d ln V is −12.73 eV and its dE/dP is 60.5 meV per GPa.", "The integral of the spin density's size, which is 1.28 μB per atom, changes by −0.06% when squeezed and by +0.05% when stretched, so d ln m/d ln V is 0.03.", "The remaining notes are on the crystal's structure and ground state.", "The crystal lies 10 meV per atom above another structure of this formula, one from OQMD in space group P4_12_12."]}, "run_times": {"this_property": ["r²SCAN relaxation in a fixed cell, 5 runs (22 atoms, 6×6×6 k-mesh, spin-polarised): from 14 s to 37 s (both of those: 2 steps) on 16 vCPUs (AMD EPYC), summing to 2.4 min.", "r²SCAN single point with band energies, 3 runs (22 atoms, 6×6×6 k-mesh, bands at 54 k-points, spin-polarised): 17 to 28 s each on 16 vCPUs (AMD EPYC), summing to 68 s.", "Together these used 56 vCPU-minutes."]}}